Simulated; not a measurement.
{"formula": "YCo3Ge2", "space_group": "P6/mmm", "property": "relaxed structure and formation energy", "method": {"name": "r²SCAN", "program": "dft", "known_error": "On alloys and other crystals with few anions or none in our tests, it missed measured formation enthalpies by 0.05 eV per atom and volumes by 1.5% on average. Its competing phases and elements may have used any of our builds. Put on one zero, their energies agreed within 0.13 meV per atom in nine of ten, but about one magnetic run in fifty ended in another state."}, "notes": ["A learned potential took the relaxation's first steps, and DFT finished it. No distortion of lower symmetry was looked for, except any that an order of spins or orbitals brings, so the crystal may be unstable against one.", "The hull is built from a list of measured and predicted phases of these elements, in the same method. Most of those were relaxed by a learned potential and then loosely by DFT, which in a few left the potential's cell as it was.", "In our tests the cohesive energies of 22 transition metals missed by 0.4 eV per atom on average, and a compound carries its elements' errors in proportion.", "The states at the Fermi level are averaged over about 0.1 eV.", "The formation energy is relative to hcp Y (ferromagnetic in r²SCAN, unlike the real metal; the moments lower that metal by about 40 meV per Y atom), ferromagnetic fcc Co (lower in r²SCAN than its usual form) and diamond Ge.", "Our list of phases has no other structure of this formula, so none was compared.", "r²SCAN puts the magnetic metals Cr, Fe and Co too low in energy beside many of their compounds, so one that has been made can seem unstable, most of all where that element is among its competing phases. In our tests, the formation energies of CoSb, Co₂P, Zr₂Co, HfCo₂, FeGe, FeSi and Cr₃Si lay about 0.1 to 0.2 eV per atom above measured ones, but those of Pt's alloys with Cr or Fe (CrPt₃, FePt, FePt₃ and Fe₃Pt) lay about as far below.", "This is the lowest state found from seven collinear starts."], "structure": {"cell": {"a": 5.253, "c": 3.59}, "sites": [["Y", "1a", 0, 0, 0], ["Co", "3g", 0.5, 0, 0.5], ["Ge", "2c", "1/3", "2/3", 0]], "relaxed_in": "r²SCAN", "before_relaxation": {"source": "a calculated one from the Alexandria database", "space_group": "P6/mmm", "cell": {"a": 5.277, "c": 3.651}, "sites": [["Y", "1a", 0, 0, 0], ["Co", "3g", 0.5, 0, 0.5], ["Ge", "2c", "1/3", "2/3", 0]]}}, "values": {"formation_energy_eV_per_atom": -0.349, "energy_above_hull_meV_per_atom": 115, "cohesive_energy_eV_per_atom": 4.69, "band_gap_eV": 0.0, "states_at_fermi_level_per_eV_per_atom": 0.39, "unenhanced_sommerfeld_coefficient_mJ_per_K2_per_mol_of_atoms": 0.91, "density_g_per_cm3": 7.96, "volume_Å3_per_atom": 14.29, "magnetic_order": "none", "dimensions_of_bonding": 3, "is_polar": false, "nearest_neighbours_Å": {"Co–Ge": 2.35, "Y–Ge": 3.03}, "neighbours": {"Y": "6 Ge at 3.03 Å, 12 Co at 3.18 Å and 2 Y at 3.59 Å", "Co": "4 Ge at 2.35 Å, 4 Co at 2.63 Å and 4 Y at 3.18 Å", "Ge": "6 Co at 2.35 Å, 3 Y at 3.03 Å and 3 Ge at 3.03 Å"}, "lowest_mixture_of_other_formulas": [{"formula": "YCo2Ge2", "space_group": "I4/mmm", "share_of_atoms": 0.833, "formation_energy_eV_per_atom": -0.557, "structure_is_from": "the Materials Project"}, {"formula": "Co", "share_of_atoms": 0.167}], "energy_above_that_mixture_meV_per_atom": 115}, "notes_on_the_results": {"notes": ["The relaxed crystal is itself among the listed phases, one from Alexandria."]}, "run_times": {"relaxation_and_ground_state": ["The learned potential PET-OMat, first guess at the structure, which DFT may not use (6 atoms): 7 s on 4 vCPUs (Intel Xeon).", "r²SCAN single point, 14 runs: from 3 s (6 atoms, 490 k-points, light settings) to 98 s (12 atoms, 700 k-points, spin-polarised) on 4 vCPUs, summing to 7.4 min.", "r²SCAN relaxation, 2 runs (6 atoms): 8 s (1,400 k-points, 4 steps) and 9 s (490 k-points, 5 steps) on 4 vCPUs.", "r²SCAN relaxation (12 atoms, 700 k-points, 6 steps): 28 s on 16 vCPUs (Intel Xeon).", "r²SCAN single point with band energies (6 atoms, 704 k-points, bands at 230 k-points): 18 s on 4 vCPUs (Intel Xeon Platinum 8259CL).", "Together these used 40 vCPU-minutes."]}}